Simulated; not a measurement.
{"formula": "V2MoRu3", "space_group": "P4/mmm", "property": "relaxed structure and formation energy", "method": {"name": "r²SCAN", "program": "dft", "known_error": "On magnetic metals in our tests, it missed measured formation enthalpies by 0.08 eV per atom and volumes by 2% on average. Its competing phases and elements may have used any of our builds. Put on one zero, their energies agreed within 0.13 meV per atom in nine of ten, but about one magnetic run in fifty ended in another state."}, "notes": ["A learned potential took the relaxation's first steps, and DFT finished it. No distortion of lower symmetry was looked for, except any that an order of spins or orbitals brings, so the crystal may be unstable against one.", "The hull is built from a list of measured and predicted phases of these elements, in the same method. Most of those were relaxed by a learned potential and then loosely by DFT, which in a few left the potential's cell as it was.", "In our tests the cohesive energies of 22 transition metals missed by 0.4 eV per atom on average, and a compound carries its elements' errors in proportion.", "The states at the Fermi level are averaged over about 0.1 eV.", "A label such as Ru1 counts that element's sites, in the structure's order.", "The formation energy is relative to bcc V, bcc Mo and hcp Ru.", "Our list of phases has no other structure of this formula, so none was compared."], "caution": "Some of these results are doubtful; see the notes after them.", "structure": {"cell": {"a": 2.903, "c": 9.844}, "sites": [["V", "2g", 0, 0, 0.3397], ["Mo", "1a", 0, 0, 0], ["Ru", "1d", 0.5, 0.5, 0.5], ["Ru", "2h", 0.5, 0.5, 0.1946]], "relaxed_in": "r²SCAN", "before_relaxation": {"source": "a calculated one from the Alexandria database", "space_group": "P4/mmm", "cell": {"a": 2.909, "c": 10.007}, "sites": [["V", "2g", 0, 0, 0.3408], ["Mo", "1a", 0, 0, 0], ["Ru", "1d", 0.5, 0.5, 0.5], ["Ru", "2h", 0.5, 0.5, 0.1904]]}}, "values": {"formation_energy_eV_per_atom": -0.174, "energy_above_hull_meV_per_atom": 77, "cohesive_energy_eV_per_atom": 5.82, "band_gap_eV": 0.0, "states_at_fermi_level_per_eV_per_atom": 0.86, "unenhanced_sommerfeld_coefficient_mJ_per_K2_per_mol_of_atoms": 2.04, "density_g_per_cm3": 10.03, "volume_Å3_per_atom": 13.83, "magnetic_order": "ferromagnetic", "kind_of_order_is_decided_in_this_method": false, "net_moment_μB_per_formula_unit": 0.6, "dimensions_of_bonding": 3, "is_polar": false, "nearest_neighbours_Å": {"V–Ru": 2.5, "Mo–Ru": 2.81}, "neighbours": {"V": "8 Ru (4 at 2.50 and 4 at 2.59 Å), 5 V (4 at 2.90 and 1 at 3.16 Å) and 1 Mo at 3.34 Å", "Mo": "8 Ru at 2.81 Å, 4 Mo at 2.90 Å and 2 V at 3.34 Å", "Ru1": "8 V at 2.59 Å and 6 Ru (4 at 2.90 and 2 at 3.01 Å)", "Ru2": "4 V at 2.50 Å, 4 Mo at 2.81 Å and 5 Ru (4 at 2.90 and 1 at 3.01 Å)"}, "lowest_mixture_of_other_formulas": [{"formula": "V3Ru5", "space_group": "Pbam", "share_of_atoms": 0.762, "formation_energy_eV_per_atom": -0.29, "structure_is_by_analogy": true}, {"formula": "Mo", "share_of_atoms": 0.143}, {"formula": "V2MoRu", "space_group": "Fm-3m", "share_of_atoms": 0.095, "formation_energy_eV_per_atom": -0.309, "structure_is_from": "the Materials Project"}], "energy_above_that_mixture_meV_per_atom": 77}, "notes_on_the_results": {"notes": ["The magnetic order is undecided, since the lowest states are too close to rank with confidence. DFT often gives a metal weak moments that the real one lacks, so this one's may not be real."]}, "run_times": {"relaxation_and_ground_state": ["The learned potential PET-OMat, first guess at the structure, which DFT may not use (6 atoms): 13 s on 4 vCPUs (AMD EPYC).", "r²SCAN single point, 10 runs: from 7 s (6 atoms, 392 k-points, light settings) to 25 s (6 atoms, 1,152 k-points, spin-polarised) on 4 vCPUs (AMD EPYC), summing to 2.4 min.", "r²SCAN single point (12 atoms, 576 k-points, spin-polarised): 19 s on 16 vCPUs (AMD EPYC).", "r²SCAN relaxation, 4 runs: from 11 s (6 atoms, 1,152 k-points, 5 steps) to 39 s (12 atoms, 576 k-points, spin-polarised, 4 steps) on 16 vCPUs (AMD EPYC), summing to 76 s.", "r²SCAN single point, 8 runs (12 atoms, spin-polarised, light settings): from 30 s (200 k-points) to 66 s (216 k-points) on 4 vCPUs (AMD EPYC), summing to 6.1 min.", "r²SCAN single point with band energies (6 atoms, 1,152 k-points, bands at 256 k-points, spin-polarised): 18 s on 16 vCPUs (AMD EPYC).", "Together these used 65 vCPU-minutes."]}}